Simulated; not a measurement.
{"formula": "NiAlS2", "space_group": "I2_12_12_1", "property": "phonon spectrum", "method": {"name": "harmonic phonons by finite displacements in r²SCAN", "program": "The DFT code for the forces and phonopy 4.13 for the dynamical matrices, with our own scripts for the force constants, their interpolation and the sums", "known_error": "In our tests of r²SCAN on magnetic insulators, mostly with a U, the highest optical frequency at Γ, without any longitudinal shift, was typically 1% from the measured one and at worst 35% (17 crystals), and the entropy, which lacks the spins' part, up to 22% too low (4). Those tests had phonopy's usual interpolation, and not this one, which hasn't been tested against measurement. It's least sure for the softest sound waves, which it can make too stiff or too soft, and so for the displacements, above all in layers, chains or molecules."}, "notes": ["The force constants are from frozen waves at 5 distinct wavevectors, on a superlattice that is at least 10 Å across.", "The sums over the modes are given whether or not the crystal survives to each temperature, and leave out anharmonicity, thermal expansion and the spins' part.", "An instability between the calculated wavevectors could be missed, as could a weak one to a uniform strain.", "The Debye temperature is that of a Debye spectrum with the same mean frequency, and can lie far from the usual one, which rests on the sound waves.", "Wavevectors q are in the reciprocal axes of the conventional cell.", "The remaining notes are on the crystal's structure and ground state.", "r²SCAN's large moments can open a gap in a chalcogenide or pnictide of Fe, Co or Ni that is really a metal, as FeSe is, though a real gap may also be over twice as wide.", "r²SCAN can choose the wrong magnetic order, or give one to a crystal that really has none."], "caution": "Some of these results are doubtful; see the notes after them.", "values": {"has_imaginary_modes": false, "highest_frequency_cm-1": 470, "optical_frequencies_at_gamma_cm-1": [69, 108, 121, 132, 155, 162, 206, 251, 264, 274, 276, 283, 309, 324, 367, 421, 434, 444, 446, 450, 450], "frequencies_at_zone_boundary_cm-1": {"q = (1/2, 1/2, 0)": [68, 69, 89, 93, 100, 105, 132, 145, 188, 194, 224, 249, 271, 281, 315, 316, 347, 356, 438, 440, 446, 447, 451, 452], "q = (0, 0, 1)": [68, 78, 80, 97, 107, 124, 126, 136, 181, 195, 204, 250, 257, 285, 292, 304, 341, 368, 431, 445, 446, 452, 452, 459], "q = (1/2, 0, 1/2)": [72, 85, 96, 104, 117, 125, 126, 160, 166, 197, 239, 239, 273, 284, 318, 319, 327, 355, 437, 437, 442, 444, 458, 462], "q = (0, 1/2, 1/2)": [75, 77, 99, 102, 113, 130, 140, 148, 173, 196, 240, 243, 271, 283, 295, 302, 334, 340, 434, 437, 445, 445, 450, 470]}, "dispersion_cm-1": {"(ζ, 0, 0)": {"ζ = 0": [0, 0, 0, 69, 108, 121, 132, 155, 162, 206, 251, 264, 274, 276, 283, 309, 324, 367, 421, 434, 444, 446, 450, 450], "ζ = 1/4*": [55, 60, 81, 85, 108, 122, 125, 144, 164, 209, 241, 258, 274, 284, 295, 319, 324, 359, 430, 439, 439, 445, 452, 456], "ζ = 1/2*": [68, 95, 97, 101, 109, 124, 133, 155, 160, 211, 225, 248, 271, 285, 318, 319, 327, 354, 438, 438, 442, 444, 456, 462], "ζ = 3/4*": [61, 81, 87, 112, 114, 120, 133, 144, 174, 207, 210, 250, 259, 285, 302, 313, 336, 361, 437, 442, 447, 448, 453, 460], "ζ = 1": [68, 78, 80, 97, 107, 124, 126, 136, 181, 195, 204, 250, 257, 285, 292, 304, 341, 368, 431, 445, 446, 452, 452, 459]}, "(0, ζ, 0)": {"ζ = 0": [0, 0, 0, 69, 108, 121, 132, 155, 162, 206, 251, 264, 274, 276, 283, 309, 324, 367, 421, 434, 444, 446, 450, 450], "ζ = 1/4*": [50, 57, 70, 93, 105, 118, 139, 153, 162, 203, 246, 259, 276, 278, 288, 305, 325, 356, 431, 437, 441, 442, 452, 456], "ζ = 1/2*": [78, 87, 91, 100, 104, 134, 140, 146, 180, 192, 239, 245, 275, 280, 295, 302, 335, 340, 435, 439, 442, 445, 451, 468], "ζ = 3/4*": [85, 85, 89, 94, 118, 118, 133, 135, 180, 195, 219, 250, 260, 284, 292, 306, 337, 355, 435, 441, 447, 450, 450, 462], "ζ = 1": [68, 78, 80, 97, 107, 124, 126, 136, 181, 195, 204, 250, 257, 285, 292, 304, 341, 368, 431, 445, 446, 452, 452, 459]}, "(0, 0, ζ)": {"ζ = 0": [0, 0, 0, 69, 108, 121, 132, 155, 162, 206, 251, 264, 274, 276, 283, 309, 324, 367, 421, 434, 444, 446, 450, 450], "ζ = 1/4*": [27, 29, 48, 71, 108, 118, 134, 151, 159, 204, 252, 259, 268, 281, 283, 308, 326, 368, 424, 434, 445, 447, 450, 451], "ζ = 1/2*": [48, 55, 76, 86, 108, 116, 140, 141, 150, 200, 244, 255, 260, 284, 287, 306, 333, 369, 429, 436, 448, 448, 450, 454], "ζ = 3/4*": [61, 71, 81, 97, 108, 122, 130, 141, 159, 196, 223, 253, 256, 285, 290, 304, 339, 368, 431, 442, 448, 451, 451, 457], "ζ = 1": [68, 78, 80, 97, 107, 124, 126, 136, 181, 195, 204, 250, 257, 285, 292, 304, 341, 368, 431, 445, 446, 452, 452, 459]}}, "density_of_states": {"bin_width_cm-1": 25, "percent_of_modes": [0, 1, 5, 9, 9, 8, 4, 4, 2, 7, 5, 7, 7, 5, 4, 0, 0, 17, 8]}, "mean_frequency_cm-1": 259, "mean_frequency_by_element_cm-1": {"Ni": 143, "Al": 320, "S": 287}, "debye_temperature_of_the_mean_frequency_K": 497, "widest_gap_cm-1": 52, "branch_groups": [{"branches": 18, "range_cm-1": [0, 369], "kinetic_energy_percent": {"S": 51, "Ni": 33, "Al": 15}}, {"branches": 6, "range_cm-1": [421, 470], "kinetic_energy_percent": {"Al": 54, "S": 46}}], "zero_point_energy_meV_per_atom": 48.2, "vibrational_free_energy_meV_per_atom": {"50 K": 48, "100 K": 45, "200 K": 32, "298 K": 10, "600 K": -97, "1000 K": -298}, "vibrational_entropy_J_per_K_mol_atoms": {"50 K": 2.2, "100 K": 7.4, "200 K": 17.6, "298 K": 25.6, "600 K": 41.6, "1000 K": 54.0}, "isochoric_heat_capacity_J_per_K_mol_atoms": {"50 K": 4.7, "100 K": 10.8, "200 K": 18.3, "298 K": 21.4, "600 K": 24.0, "1000 K": 24.6}, "isochoric_specific_heat_at_298_K_J_per_g_K": 0.572, "mean_on_site_force_constant_N_per_m": {"Ni": 92, "Al": 195, "S": 182}, "rms_displacement_along_one_axis_at_298_K_Å": {"Ni": 0.11, "Al": 0.092, "S": 0.09}, "rms_displacement_along_one_axis_at_0_K_Å": {"Ni": 0.051, "Al": 0.052, "S": 0.05}, "rms_displacement_by_axis_at_298_K_Å": {"Ni": {"a": 0.12, "b": 0.097, "c": 0.111}, "Al": {"a": 0.092, "b": 0.093, "c": 0.091}, "S": {"a": 0.088, "b": 0.091, "c": 0.09}}}, "structure": {"cell": {"a": 5.114, "b": 5.395, "c": 10.299}, "sites": [["Ni", "4c", 0, 0.25, 0.112], ["Al", "4c", 0, 0.25, 0.6289], ["S", "4a", 0.7606, 0, 0.25], ["S", "4b", 0.25, 0.9901, 0]], "relaxed_in": "r²SCAN", "starting_structure": "a calculated one from the Alexandria database"}, "ground_state": {"method": "r²SCAN", "program": "dft", "energy_above_hull_meV_per_atom": 52, "magnetic_order": "ferromagnetic"}, "notes_on_the_results": {"notes": ["For the interpolation, each force constant is shared among its pair's periodic images, with weights that fall as the seventh power of their distance, and the shares are then adjusted to meet Born and Huang's conditions of rotational invariance and zero stress. That leaves the modes at the superlattice's own wavevectors as they were calculated.", "With so small a gap the electrons are smeared by 0.15 eV, as a metal's are, which can put some of them across it.", "The band gap in r²SCAN is too small for Born charges, so the LO–TO splitting is left out near Γ, and the top of each band of modes may be too low. So may the highest frequency, and any gap between the bands may be too wide or not be real.", "The zone's boundary is listed only where a wave doubles the cell. The softest mode there has 76% of its kinetic energy on Ni and 20% on S. Ni moves furthest.", "The forces are those of its calculated ferromagnetic order at 0 K.", "The dispersion's lines are in the reciprocal axes of the conventional cell, and run from Γ up to the wave that doubles the primitive cell. A point with * is interpolated, which is least sure for the lowest branches, and can make a real mode imaginary, or an imaginary one real. Without the LO–TO splitting, its longitudinal modes may be too low at ζ = 0, and any interpolated point is less sure.", "The remaining notes are on the crystal's structure and ground state.", "The crystal's relaxation began in space group I-42d with 8 atoms in the primitive cell, and didn't keep that symmetry."]}, "run_times": {"this_property": ["r²SCAN single point, 59 runs (spin-polarised): from 29 s (8 atoms, 600 k-points) to 3.7 min (16 atoms, 300 k-points) on 16 vCPUs, summing to 97 min.", "phonopy, phonon spectrum and thermal properties from given force constants (8 atoms): 2 s on 4 vCPUs (Intel Xeon).", "phonopy, phonon spectrum and thermal properties from given force constants (8 atoms): 3 s on 1 vCPU (Intel Xeon).", "phonopy, phonon density of states from given force constants (8 atoms): 1 s on 1 vCPU (Intel Xeon).", "phonopy, phonon dispersion from given force constants (8 atoms): 1 s on 1 vCPU (Intel Xeon).", "Together these used 26 vCPU-hours."]}}